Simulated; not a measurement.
{"film": "amorphous In–Zn oxide (In:Zn = 1:2)", "defect": "a doubly ionised oxygen vacancy", "series": "Oxygen vacancies in whole cells of amorphous In–Ga–Zn oxides, from film to film", "method": "Plane-wave PAW DFT in our DFT code, at the one k-point (¼, ¼, ¼) and at the film's own fixed lattice. r²SCAN found the structures, with the middle of a smooth cutoff at 330 eV in the searches and then at 540 eV. HSE06, DD-PBE0 and HISS are single points at those structures, at 510 eV. DD-PBE0 has 1/ε∞ = 0.249 of exact exchange, by the film's calculated ε∞, and HISS is a double range-separated hybrid. An even number of electrons was relaxed without spin, and then tested for a lower magnetic state in r²SCAN, but not in the hybrids. \"HSE06, relaxed\" has each structure converged again in HSE06. The search alone was at the k-point (½, ½, ½). A site is named by the metals about its O in the perfect film. A vacancy's site is the O's place that is left over when all O are matched to those by the least movement. The vacancy was relaxed at every O, and again with each near O halfway into it. Further starts came from a learned potential, which relaxed nine hard shakes at every O, and annealed the 16 lowest sites for 16 ps at up to 900 K. The neutral vacancy was relaxed at every O and about the lowest ionised forms, with metals drawn together, but had no anneal of its own, which may raise the level. A neutral form counts only if it keeps its electrons, though one that gives them to the conduction band may lie lower. A minimum or a hop wasn't kept if its atoms that move over 0.5 Å (16 or more, for a neutral form) form a chain across the cell, and so join their own images. A glass can relax for good when it's disturbed. So at low or limiting minima the defect was undone and the film relaxed, and any gain of over 0.05 eV was added back there, and at each minimum that is nearer to that film than to the first. That test can miss a gain, so a low site may still owe some of its depth to one. It can also find a gain that a form hadn't taken, which puts that form too high. A vacancy's O was put back in its own place and in other holes, 24 of them for the lowest sites. Hops between those minima were then tried in rounds, the likeliest to carry the flow first, by nudged elastic bands, and each saddle was converged and relaxed down both sides. It gets the lesser of their gains, and lies no lower than either. A converged elastic band also joins its own ends, at its top, and a low one that failed to was run longer, with twice the images. A band can step over a narrow saddle or a gain, or pass through a minimum or a hop that spans the cell, and so may join its ends too low. A minimum's chain across the cell was counted from the first film. But once the search had ended, up to two refused minima of charge +2 were tested further, if they lay over 0.05 eV under the lowest and had no chain as counted from a film that had relaxed for good. Each was kept if it stayed that low after more tests for a gain, and also after allowing for its change against plain vacancies in a cell four times as large. A gain that those tests found was also added back at any kept minimum that is nearer to its film than to every earlier one. The long-range barrier is the top of the lowest way that was found from a site to its own periodic image, over the cell's lowest site, without the zero-point energy. The diffusivity D is that of one defect in equilibrium on the whole periodic network, as the mean of three axes. The search aims at the lowest way in any direction, so D is often that of one channel, which repeats from cell to cell. Rates are from harmonic transition-state theory with quantum modes and no thermal expansion, times Skodje and Truhlar's tunnelling factor for a parabolic barrier. A prefactor is one saddle's rate divided by exp(−barrier/kT), so it includes the zero-point energy, which the barrier leaves out. Every method's rate has r²SCAN's prefactor, in which any other mode within 15 cm⁻¹ of zero counts as 15. The modes are the whole cell's, at the search's settings. A site's share of the time includes its vibrations' free energy, and a rate from the lowest site counts only for that site's share. Only the sites and saddles that matter most were converged at 540 eV, and have their own hybrids and modes. The rest keep the search's energies, moved as those moved on average, though a hybrid can reorder them by a few tenths of an eV. A linear fit of ours, of the hybrids' energies to interatomic distances, then picked any further minima of charge +2 that a hybrid might put under the lowest, and up to three of those were converged too. One was passed over if it lay in another relaxed film, or if its own or a neighbour's undoing showed a gain in r²SCAN, or by that fit one of over half its depth in a hybrid. No value is the fit's. It also picked saddles to converge, where their assumed heights made a hybrid's way across seem too low or too high. A step's free energy is never taken as lower than that of either end. Where unconverged minima more than halved D in that way, the weightiest were converged too. A missed hop would make D too low, and a missed deeper site too high. A real film also has rarer and deeper sites than one cell, and other defects that trap, so fewer defects should move more slowly there. A formation energy has the Fermi level at the same method's conduction edge, with the atoms at rest, counts O from ½O₂ and H from ½H₂, and has Kumagai and Oba's correction for a charge's images, as the mean over the cell's converged structures at that charge. The level is the Fermi level at which the lowest forms that were found at the two charges tie, wherever they lie in the cell. It's counted from that edge, so one in the gap is negative. D is the vacancy's, as the net flow of O that it carries, and not a tracer's. D at the edge is for the Fermi level at the conduction edge, if the ionised vacancy freely becomes the cell's lowest neutral one, which is assumed not to move. That one's hops would raise it, and a lower neutral form would lower it. It leaves out the charge +1, and the change in vibrations between those two. In, Ga and Zn count as bonded to O within 2.65, 2.35 and 2.5 Å, and to H within 2.45, 2.2 and 2.25. A bond to O is broken or made if it passes that by 0.15 Å on both sides. Each quantity is over those cells that have it. Without the gains that were added back, r²SCAN's mean barrier in the search would be 1.35 eV and not 1.26.", "film's_making": "The film is modelled by 7 cubic, periodic and stoichiometric cells of 156 atoms, with no surface and no hydrogen of their own. A learned potential cooled each from a melt, at 10 K/ps from 1,900 to 700 K, at no pressure. 1 more of this film's cells was dropped for beginning to crystallise. r²SCAN relaxed the cells to zero pressure, though a cube keeps a shear stress of about 1 GPa, and aged them: it put a vacancy (neutral, and +2) or a proton at each O, or a hydride beside each metal atom, relaxed, undid that and relaxed again, and kept any form that was over 0.04 eV lower with no O–O or metal–metal bond. A wider search can still find lower ones. A sputtered or ALD film isn't made so, and its structure may differ.", "known_errors": {"sites": "In six cells of different compositions, r²SCAN's search for the ionised vacancy went on with more starts at every O, about 65% more hops and a longer anneal at 1,000 K, which lowered the lowest site in two, by 0.05 and 0.15 eV (2 and 10% of the long-range barrier). None of those cells was of lowered density. A minimum that is nearer to several relaxed films than to the first takes the greatest of their gains, which may be too much. At the search's own sites every method takes r²SCAN's gain, which the lowest has in about a third of the cells. Some of a site's depth in a hybrid may be a gain of the film's that r²SCAN lacks. The remaining tests were of defects at single sites in such films. Forms in five compositions were relaxed again in cells eight times as large, in r²SCAN at the lower cutoff and with no new search. Some bare vacancies then gave their electrons to the band, and fell by 0.4 to 1.5 eV (30% of r²SCAN's gap or more), so the small cell can hold forms that a film wouldn't. They were all three neutral ones whose filled level lay within 0.3 eV of the conduction edge, three of 13 from there to 0.7, and seven of nine at +1 within 0.6, but none of 13 deeper forms. With electrons kept at the defect, 39 levels moved by 0.05 eV (root mean square; 4% of that gap), and 81 formation energies by 0.06, but 20 others, in which more than five atoms move over 0.5 Å, by 0.18 (15%). At the same structures, 16 r²SCAN levels differed in VASP by 0.04 eV, and 40 formation energies by 0.07 (root mean squares; 3 and 5% of the gap). From each method's conduction edge, 29 levels lay on average 0.57 eV higher in r²SCAN than in the RPA with G₀W₀'s edge, and 0.40 higher in HSE06 (19 and 14% of G₀W₀'s gap). DD-PBE0's and HISS's differed from the RPA's by 2 and 5% of it (root mean squares), though their gaps are 17% wider.", "diffusion": "An ionised vacancy's change fills much of so small a cell, so one cell's figures are rough. In six cells of different compositions, r²SCAN's search went on with more starts at every O, about 65% more hops and a longer anneal at 1,000 K. That found a lower way across in three, by 0.10 to 0.32 eV, and moved the barrier by 0.13 eV (root mean square; 9%) and D at 300 °C by 0.9 of a decade. In 12 cells the lowest site and the two weightiest saddles were converged again in a cell eight times as large, in r²SCAN at the lower cutoff and with no new search. The heights of 19 saddles moved by 0.27 eV (root mean square; 19% of the mean barrier), and by up to 0.8, while 5 didn't converge. None of those cells was of lowered density. A minimum that is nearer to several relaxed films than to the first takes the greatest of their gains, which may be too much. At the search's own sites every method takes r²SCAN's gain, which the lowest has in about a third of the cells. Some of a site's depth in a hybrid may be a gain of the film's that r²SCAN lacks. The remaining tests were of single hops in such films. At the full cutoff and with opposite finite differences, 12 hops' r²SCAN prefactors moved by 0.08 of a decade (root mean square; 20%), but the harmonic approximation itself wasn't tested. At the same structures, 31 r²SCAN barriers differed in VASP by 0.05 eV (root mean square; 6%). Against the RPA at the same structures, 36 barriers of defects with H were on average 12% lower in r²SCAN, and 7 to 8% in HSE06 and DD-PBE0, while HISS's scattered by 12%. For 24 of bare vacancies, the root mean square difference was 5% in HSE06 and DD-PBE0, 10% in r²SCAN and 14% in HISS."}, "lab_check": {"sites": "We found no measured thermodynamic level or formation energy of this defect in an amorphous film, so those and their trends with composition are unchecked. In crystalline ZnO, each method makes the vacancy deep, with no stable +1 charge, as is observed. Its filled level's depth there was 32% (1.0 eV) less than its absorption peak's energy in HSE06, which misses our bar of 0.8 eV, and 9 to 11% less in DD-PBE0 and HISS. With no bar set, 53 neutral vacancies' filled levels in amorphous InGaZnO₄ were compared with the mean optical depths of states in two sorts of transistor, which were put down to vacancies only by comparison with DFT. On average HSE06's were 17 and 31% too shallow, DD-PBE0's 36 and 13% too deep, and HISS's within 15%. HSE06's gap of amorphous InGaZnO₄ is 21% under measured ones, and DD-PBE0's and HISS's are 8 to 9% over.", "diffusion": "We found no measured barrier or rate that is known to be this defect's, so these values are unchecked. Models of films' anneals and transistors' drift that were built on like calculations have missed their tests against measurements."}, "density_g/cm³": 6.17, "cells": 7, "the level (+2/0) between a cell's lowest forms, from the conduction edge, in eV": {"cells": 7, "mean": {"r²SCAN": 0.65, "HSE06": 0.43, "DD-PBE0": 0.13, "HISS": 0.15, "HSE06, relaxed": 0.41}, "standard_deviation": {"r²SCAN": 0.13, "HSE06": 0.11, "DD-PBE0": 0.11, "HISS": 0.14, "HSE06, relaxed": 0.11}, "least": {"r²SCAN": 0.52, "HSE06": 0.3, "DD-PBE0": 0.0, "HISS": -0.11, "HSE06, relaxed": 0.29}, "most": {"r²SCAN": 0.88, "HSE06": 0.59, "DD-PBE0": 0.29, "HISS": 0.29, "HSE06, relaxed": 0.57}, "note": "In 1 of those cells it rests on a trap that is shallow in r²SCAN, and half or more of such forms ionised in a larger cell."}, "a cell's lowest formation energy at charge +2, with the Fermi level at the conduction edge, in eV": {"cells": 7, "mean": {"r²SCAN": 1.42, "HSE06": 1.55, "DD-PBE0": 2.16, "HISS": 2.44, "HSE06, relaxed": 1.6}, "standard_deviation": {"r²SCAN": 0.21, "HSE06": 0.24, "DD-PBE0": 0.24, "HISS": 0.25, "HSE06, relaxed": 0.24}, "least": {"r²SCAN": 1.29, "HSE06": 1.35, "DD-PBE0": 1.96, "HISS": 2.2, "HSE06, relaxed": 1.39}, "most": {"r²SCAN": 1.87, "HSE06": 2.03, "DD-PBE0": 2.64, "HISS": 2.91, "HSE06, relaxed": 2.08}}, "a cell's lowest formation energy at charge 0, with the Fermi level at the conduction edge, in eV": {"cells": 7, "mean": {"r²SCAN": 2.72, "HSE06": 2.41, "DD-PBE0": 2.43, "HISS": 2.73, "HSE06, relaxed": 2.41}, "standard_deviation": {"r²SCAN": 0.24, "HSE06": 0.25, "DD-PBE0": 0.25, "HISS": 0.37, "HSE06, relaxed": 0.25}, "least": {"r²SCAN": 2.4, "HSE06": 1.96, "DD-PBE0": 1.97, "HISS": 1.99, "HSE06, relaxed": 1.96}, "most": {"r²SCAN": 3.04, "HSE06": 2.69, "DD-PBE0": 2.71, "HISS": 3.09, "HSE06, relaxed": 2.7}}, "the long-range barrier at charge +2, in eV": {"cells": 7, "mean": {"r²SCAN": 1.25, "HSE06": 1.29, "DD-PBE0": 1.29, "HISS": 1.42, "HSE06, relaxed": 1.29}, "standard_deviation": {"r²SCAN": 0.14, "HSE06": 0.16, "DD-PBE0": 0.15, "HISS": 0.24, "HSE06, relaxed": 0.15}, "least": {"r²SCAN": 1.08, "HSE06": 1.1, "DD-PBE0": 1.1, "HISS": 1.13, "HSE06, relaxed": 1.1}, "most": {"r²SCAN": 1.49, "HSE06": 1.56, "DD-PBE0": 1.56, "HISS": 1.83, "HSE06, relaxed": 1.55}}, "D's activation energy from 100 to 400 °C, in eV": {"cells": 7, "mean": {"r²SCAN": 1.2, "HSE06": 1.24, "DD-PBE0": 1.24, "HISS": 1.38, "HSE06, relaxed": 1.23}, "standard_deviation": {"r²SCAN": 0.19, "HSE06": 0.15, "DD-PBE0": 0.15, "HISS": 0.25, "HSE06, relaxed": 0.14}, "least": {"r²SCAN": 0.95, "HSE06": 1.04, "DD-PBE0": 1.04, "HISS": 1.06, "HSE06, relaxed": 1.04}, "most": {"r²SCAN": 1.49, "HSE06": 1.48, "DD-PBE0": 1.48, "HISS": 1.79, "HSE06, relaxed": 1.47}}, "the formation energy at charge +2 at the top of the lowest way of hops across a cell, with the Fermi level at the conduction edge, in eV": {"cells": 7, "mean": {"r²SCAN": 2.67, "HSE06": 2.84, "DD-PBE0": 3.45, "HISS": 3.86, "HSE06, relaxed": 2.88}, "standard_deviation": {"r²SCAN": 0.25, "HSE06": 0.31, "DD-PBE0": 0.31, "HISS": 0.39, "HSE06, relaxed": 0.32}, "least": {"r²SCAN": 2.4, "HSE06": 2.48, "DD-PBE0": 3.1, "HISS": 3.39, "HSE06, relaxed": 2.54}, "most": {"r²SCAN": 3.1, "HSE06": 3.38, "DD-PBE0": 3.99, "HISS": 4.45, "HSE06, relaxed": 3.42}}, "log10 of D, in cm²/s, at 100 °C": {"cells": 7, "mean": {"r²SCAN": -17.6, "HSE06": -17.9, "DD-PBE0": -18.0, "HISS": -19.5, "HSE06, relaxed": -17.9}, "standard_deviation": {"r²SCAN": 2.2, "HSE06": 1.6, "DD-PBE0": 1.5, "HISS": 2.4, "HSE06, relaxed": 1.4}}, "log10 of D, in cm²/s, at 200 °C": {"cells": 7, "mean": {"r²SCAN": -14.1, "HSE06": -14.4, "DD-PBE0": -14.4, "HISS": -15.5, "HSE06, relaxed": -14.3}, "standard_deviation": {"r²SCAN": 1.7, "HSE06": 1.2, "DD-PBE0": 1.2, "HISS": 1.7, "HSE06, relaxed": 1.1}}, "log10 of D, in cm²/s, at 300 °C": {"cells": 7, "mean": {"r²SCAN": -11.9, "HSE06": -12.1, "DD-PBE0": -12.1, "HISS": -12.9, "HSE06, relaxed": -12.0}, "standard_deviation": {"r²SCAN": 1.4, "HSE06": 1.0, "DD-PBE0": 1.0, "HISS": 1.3, "HSE06, relaxed": 1.0}}, "log10 of D, in cm²/s, at 400 °C": {"cells": 7, "mean": {"r²SCAN": -10.4, "HSE06": -10.5, "DD-PBE0": -10.5, "HISS": -11.2, "HSE06, relaxed": -10.5}, "standard_deviation": {"r²SCAN": 1.2, "HSE06": 0.9, "DD-PBE0": 0.8, "HISS": 1.0, "HSE06, relaxed": 0.8}}, "log10 of D at the edge, in cm²/s, at 100 °C": {"cells": 7, "mean": {"r²SCAN": -17.6, "HSE06": -17.9, "DD-PBE0": -18.0, "HISS": -19.9, "HSE06, relaxed": -17.9}, "standard_deviation": {"r²SCAN": 2.2, "HSE06": 1.6, "DD-PBE0": 1.5, "HISS": 2.8, "HSE06, relaxed": 1.4}}, "log10 of D at the edge, in cm²/s, at 200 °C": {"cells": 7, "mean": {"r²SCAN": -14.1, "HSE06": -14.4, "DD-PBE0": -14.4, "HISS": -15.8, "HSE06, relaxed": -14.3}, "standard_deviation": {"r²SCAN": 1.7, "HSE06": 1.2, "DD-PBE0": 1.2, "HISS": 2.1, "HSE06, relaxed": 1.1}}, "log10 of D at the edge, in cm²/s, at 300 °C": {"cells": 7, "mean": {"r²SCAN": -11.9, "HSE06": -12.1, "DD-PBE0": -12.1, "HISS": -13.2, "HSE06, relaxed": -12.0}, "standard_deviation": {"r²SCAN": 1.4, "HSE06": 1.0, "DD-PBE0": 1.0, "HISS": 1.6, "HSE06, relaxed": 1.0}}, "log10 of D at the edge, in cm²/s, at 400 °C": {"cells": 7, "mean": {"r²SCAN": -10.4, "HSE06": -10.5, "DD-PBE0": -10.5, "HISS": -11.3, "HSE06, relaxed": -10.5}, "standard_deviation": {"r²SCAN": 1.2, "HSE06": 0.9, "DD-PBE0": 0.8, "HISS": 1.2, "HSE06, relaxed": 0.8}}, "r²SCAN's_energy_at_charge_+2_after_a_plain_relaxation,_over_its_cell's_mean,_by_the_metals_about_the_O_eV": {"In2Zn3": "-0.28, with a standard deviation of 0.28 over 9 sites", "In3Zn2": "-0.18, with a standard deviation of 0.46 over 8 sites", "In3Zn": "-0.05, with a standard deviation of 0.60 over 52 sites", "In2Zn": "-0.04, with a standard deviation of 0.55 over 31 sites", "In2Zn2": "-0.03, with a standard deviation of 0.61 over 189 sites", "InZn2": "0.02, with a standard deviation of 0.69 over 19 sites", "InZn3": "0.04, with a standard deviation of 0.63 over 188 sites", "In4": "0.12, with a standard deviation of 0.51 over 14 sites", "Zn4": "0.20, with a standard deviation of 0.61 over 58 sites"}}